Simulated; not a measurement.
{"formula": "La4Ga2N", "space_group": "I4/mmm", "property": "plasma frequency and Fermi velocity", "method": {"name": "r²SCAN", "program": "The DFT code and BoltzTraP2 26.3.1", "known_error": "In our tests on 28 metals, its plasma frequencies missed the measured ones by 13% in the median and were mostly too high, most of all in the magnets Fe and FeSn, at 1.7 and 2.6 times the measured."}, "notes": ["BoltzTraP2 interpolated the bands from 108 irreducible k-points. The sums over the Fermi surface are at 300 K, without spin–orbit coupling. The plasma frequency is Drude's, unscreened. All electrons are taken to have one mean free path λ, which isn't calculated. Correlations that make electrons heavier are left out."], "structure": {"cell": {"a": 5.008, "c": 15.724}, "sites": [["La", "4c", 0, 0.5, 0], ["La", "4e", 0, 0, 0.1724], ["Ga", "4e", 0, 0, 0.3683], ["N", "2a", 0, 0, 0]], "relaxed_in": "r²SCAN", "starting_structure": "a calculated one from the Alexandria database"}, "values": {"plasma_frequency_eV": 2.31, "rms_fermi_velocity_1e5_m_per_s": 3.23, "resistivity_times_mean_free_path_1e-16_ohm_m2": 32.5, "lowest_plasma_frequency_eV": 1.72, "highest_plasma_frequency_eV": 3.19, "resistivity_times_mean_free_path_along_best_axis_1e-16_ohm_m2": 19.1, "resistivity_times_mean_free_path_along_worst_axis_1e-16_ohm_m2": 50.0}, "ground_state": {"method": "r²SCAN", "program": "dft", "energy_above_hull_meV_per_atom": 81, "magnetic_order": "none"}, "notes_on_the_results": {"notes": ["The plasma frequency is 1.72 eV in the ab plane and 3.19 along c, with a root mean square of 2.31. On their own k-mesh, these sums have 0.55 states per eV and atom at the Fermi level.", "The resistivity times λ is 50.0 × 10⁻¹⁶ Ω m² in the ab plane and 19.1 along c, with a harmonic mean of 32.5."]}, "run_times": {"this_property": ["r²SCAN single point with band energies, 2 runs (7 atoms, 243 k-points): 11 s (bands at 46 k-points) and 14 s (bands at 108 k-points) on 4 vCPUs (AMD EPYC).", "r²SCAN single point with band energies (7 atoms, 243 k-points, bands at 320 k-points): 10 s on 16 vCPUs (AMD EPYC).", "BoltzTraP2, band interpolation and Boltzmann transport, 2 runs (7 atoms, 6 bands): 3 s (46 irreducible k-points) and 3 s (108 irreducible k-points) on 4 vCPUs (AMD EPYC).", "Together these used 4.7 vCPU-minutes."]}}